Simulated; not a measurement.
{"formula": "Ba2SrCu3O6", "space_group": "P4/mmm", "property": "magnetic ground state among collinear orders", "method": {"name": "r²SCAN+U (U = 3 eV on Cu)", "program": "dft", "known_error": "It can choose the wrong order, or give one to a crystal that really has none, and on three antiferromagnets of divalent Cu in our tests, r²SCAN with a U made the strongest coupling 1.3 to 1.9 times the measured one. Its competing phases and elements may have used any of our builds. Put on one zero, their energies agreed within 0.13 meV per atom in nine of ten, but about one magnetic run in fifty ended in another state."}, "notes": ["The moments are spins alone, and a site's is that within a sphere whose radius is about 0.4 of its atom's shortest bond.", "A label such as Cu1 counts that element's sites, in the structure's order."], "caution": "Some of these results are doubtful; see the notes after them.", "structure": {"cell": {"a": 3.879, "c": 12.301}, "sites": [["Ba", "2g", 0, 0, 0.2999], ["Sr", "1a", 0, 0, 0], ["Cu", "1d", 0.5, 0.5, 0.5], ["Cu", "2h", 0.5, 0.5, 0.1437], ["O", "2h", 0.5, 0.5, 0.3564], ["O", "4i", 0, 0.5, 0.1393]], "relaxed_in": "r²SCAN+U (U = 3 eV on Cu)", "starting_structure": "a calculated one, made by putting other elements into a structure from the Materials Project or the Crystallography Open Database and relaxing it with the learned potential PET-OMat"}, "values": {"magnetic_order": "antiferromagnetic", "kind_of_order_is_decided_in_this_method": true, "net_moment_μB_per_formula_unit": 0.0, "site_moments_μB": {"Cu1": [0.2, -0.2], "Cu2": [0.48, -0.48], "O1": [0.17, -0.17]}, "list_of_orders": [{"order": "the ground state's order (spins opposed in all of the Cu2–Cu2 pairs at 3.61 Å, all of the Cu1–Cu1 pairs at 3.86 Å and all of the Cu2–Cu2 pairs at 3.86 Å)", "energy_meV_per_magnetic_atom": -29}, {"order": "spins opposed in none of the Cu2–Cu2 pairs at 3.61 Å, all of the Cu1–Cu1 pairs at 3.86 Å and all of the Cu2–Cu2 pairs at 3.86 Å", "energy_meV_per_magnetic_atom": -28}, {"order": "spins opposed in all of the Cu2–Cu2 pairs at 3.61 Å and all at 3.86 Å (0.4 μB on only 2/3 of the Cu)", "energy_meV_per_magnetic_atom": -25}, {"order": "parallel spins (0.4 μB on only 2/3 of the Cu)", "energy_meV_per_magnetic_atom": 0}]}, "ground_state": {"method": "r²SCAN+U", "program": "dft", "energy_above_hull_meV_per_atom": 52}, "notes_on_the_results": {"notes": ["By their coarse meshes of k-points, the list's energies can be several meV off.", "Spins are opposed in all of the Cu2–Cu2 pairs at 3.54 Å and in all at 3.88 Å. The pairs that O bridges at over 140° are Cu–O–Cu at 3.88 Å (177°), all opposed.", "This is the lowest state found from 18 collinear starts. The list's distances and energies, per magnetic atom, are from rougher runs with fewer k-points, on the structure relaxed from parallel spins. With the two compared states relaxed and with the full k-points, this state lies 35 meV per magnetic atom below parallel spins. The list leaves out further states, from −23 up. The atoms that count as magnetic here are 2/3 of the Cu.", "The electrons with a U may settle in several states, and this is the lowest that a search found in this cell.", "The ground state's Fermi level lies about 0.4 eV below a gap of about 0.6 eV, with 2 holes between them for every 24 atoms.", "The crystal comes out as a metal with its U, which suits insulators: a U favours moments, and an order of charges or orbitals that would open a gap can be missed."]}}